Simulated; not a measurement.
{"formula": "RbBiF4", "space_group": "Pmmn", "property": "relaxed structure and formation energy", "method": {"name": "r²SCAN", "program": "dft", "known_error": "On oxides and halides in our tests, it missed measured formation enthalpies by 0.07 eV per atom and volumes by 1% on average. Its competing phases and elements may have used any of our builds. Put on one zero, their energies agreed within 0.13 meV per atom in nine of ten, but about one magnetic run in fifty ended in another state."}, "notes": ["A learned potential took the relaxation's first steps, and DFT finished it. No distortion of lower symmetry was looked for, except any that an order of spins or orbitals brings, so the crystal may be unstable against one.", "The values with spin–orbit coupling rest on a further run, with no atom moved. All the others leave it out. In our tests on four compounds of Pb, formation energies lay 0.12 eV per atom below measured enthalpies on average without the coupling, and 0.03 below with it.", "The hull is built from a list of measured and predicted phases of these elements, in the same method. Most of those were relaxed by a learned potential and then loosely by DFT, which in a few left the potential's cell as it was.", "Without spin–orbit coupling, which lowers free atoms of Tl, Pb, Bi and Po, the cohesive energy is too high.", "A label such as F1 counts that element's sites, in the structure's order.", "The formation energy is relative to bcc Rb, rhombohedral Bi and F₂ molecules.", "Without spin–orbit coupling, the gap in r²SCAN of a compound of Pb, Bi or Po can be far wider than the real one, as it is in PbTe and Bi₂Te₃.", "With spin–orbit coupling a gap in r²SCAN is usually too narrow, so it needn't be nearer the real one than the gap without."], "structure": {"origin_choice": 2, "cell": {"a": 4.121, "b": 6.247, "c": 8.47}, "sites": [["Rb", "2a", 0.25, 0.25, 0.1236], ["Bi", "2a", 0.25, 0.25, 0.6235], ["F", "4e", 0.25, 0.0376, 0.8234], ["F", "4e", 0.25, 0.5423, 0.3967]], "relaxed_in": "r²SCAN", "before_relaxation": {"source": "a calculated one from the Alexandria database", "space_group": "Pmmn", "origin_choice": 2, "cell": {"a": 4.17, "b": 6.261, "c": 8.63}, "sites": [["Rb", "2a", 0.25, 0.25, 0.1213], ["Bi", "2a", 0.25, 0.25, 0.6222], ["F", "4e", 0.25, 0.0349, 0.8219], ["F", "4e", 0.25, 0.5412, 0.4003]]}}, "values": {"formation_energy_eV_per_atom": -2.755, "energy_above_hull_meV_per_atom": 19, "cohesive_energy_eV_per_atom": 3.85, "band_gap_eV": 5.61, "gap_is_direct": false, "least_direct_gap_eV": 5.74, "density_g_per_cm3": 5.64, "volume_Å3_per_atom": 18.17, "magnetic_order": "none", "formation_energy_with_spin_orbit_eV_per_atom": -2.658, "band_gap_with_spin_orbit_eV": 4.83, "least_direct_gap_with_spin_orbit_eV": 4.96, "dimensions_of_bonding": 3, "is_polar": false, "nearest_neighbours_Å": {"Bi–F": 2.15, "Rb–F": 2.77}, "neighbours": {"Rb": "8 F (4 at 2.77, 2 at 2.87 and 2 at 2.95 Å) [distorted RbF₈ cube]", "Bi": "8 F (2 at 2.15, 4 at 2.44 and 2 at 2.65 Å, the nearest two 76° apart)", "F1": "1 Bi at 2.15 Å and 3 Rb (2 at 2.77 and 1 at 2.87 Å)", "F2": "3 Bi (2 at 2.44 and 1 at 2.65 Å) and 1 Rb at 2.95 Å"}, "lowest_mixture_of_other_formulas": [{"formula": "Rb2BiF5", "space_group": "Pnma", "share_of_atoms": 0.533, "formation_energy_eV_per_atom": -2.826, "structure_is_from": "Alexandria"}, {"formula": "RbBi3F10", "space_group": "Fm-3m", "share_of_atoms": 0.467, "formation_energy_eV_per_atom": -2.698, "structure_is_from": "the Materials Project"}], "energy_above_that_mixture_meV_per_atom": 11}, "measured": ["Measured on RbBiF4 (Fm-3m): density 6.3 g/cm³."], "notes_on_the_results": {"notes": ["Through its 8 F, Bi shares edges with 6 Bi. That count leaves out Rb.", "The crystal lies 19 meV per atom above another structure of this formula, one built by analogy with a form of RbCeF₄, in space group Pnma. That structure has a formation energy of −2.774 eV per atom and 16.0 Å³ per atom, and is listed with 24 atoms in its primitive cell. On its own mesh of k-points, that structure's gap is 5.3 eV in r²SCAN.", "No moments survive from a start with parallel spins.", "The band gap is indirect, from the zone-boundary point k = (0.5, 0.5, 0) to a point near k = (0.46, 0, 0.5). The least direct gap lies at a point near k = (0.44, 0.02, 0.5). Here k is in the reciprocal axes of the conventional cell."]}, "run_times": {"relaxation_and_ground_state": ["The learned potential PET-MAD, first guess at the structure, which DFT may not use (12 atoms): 10 s on 4 vCPUs (AMD EPYC).", "r²SCAN single point, 2 runs (12 atoms): 7 s (36 k-points) and 14 s (54 k-points, spin-polarised) on 4 vCPUs (Intel Xeon).", "r²SCAN relaxation (12 atoms, 54 k-points, 7 steps): 26 s on 4 vCPUs (Intel Xeon).", "r²SCAN relaxation (12 atoms, 200 k-points, 2 steps): 7 s on 16 vCPUs (Intel Xeon).", "r²SCAN single point with band energies (12 atoms, 54 k-points, bands at 86 k-points): 11 s on 16 vCPUs (Intel Xeon).", "r²SCAN single point with band energies, 2 runs (12 atoms, 54 k-points): 14 s (bands at 27 k-points) and 17 s (bands at 40 k-points) on 4 vCPUs (Intel Xeon).", "r²SCAN+SOC single point with band energies, 2 runs (12 atoms, 36 k-points): 12 s (bands at 15 k-points) and 13 s (with a search for the band edges over many further k-points) on 16 vCPUs (Intel Xeon).", "Together these used 17 vCPU-minutes."]}}